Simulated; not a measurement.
{"formula": "NdOCl", "space_group": "P4/nmm", "property": "point defect", "of": {"defect": "O on Cl's site"}, "method": {"name": "HSE06 supercell at one k-point, with the atoms held where r²SCAN left them after a search in PBEsol, and corrected for its size", "program": "VASP 6.6.1, with our DFT code for the band gap and the permittivities, and pydefect 0.10.1 for the correction"}, "notes": ["Charges from +3 to −1 were calculated, in a supercell of 48 atoms whose images lie 10.6 Å apart. There, at one mean-value k-point, away from Γ, VASP relaxed 16 defect structures with PBEsol, and then, with r²SCAN, the best at each charge that the defect held. A relaxation stops, often at its first step in the second functional, once it is predicted to gain under 4 meV more in the first or 8 meV in the second, and that gain is counted. One that runs out of steps may have up to 50 meV left. The size correction (after Kumagai and Oba) uses a static permittivity of 10.1 to 15.4 by axis.", "Only the nearest neighbours are listed, so longer bonds may be left out.", "The remaining notes are on the crystal's structure and ground state.", "Nd is calculated as trivalent, with its 4f electrons held in the core, so their moment and levels are left out. Its PAW file is pslibrary's, regenerated with an added f projector that was set by agreement with VASP.", "The gap in r²SCAN is usually too narrow, but the 4f levels that are left out, above all Pr's and Tb's, can really lie inside a wide gap, and make the real one narrower still."], "caution": "Some of these results are doubtful; see the notes after them.", "values": {"host_band_gap_eV": 6.07, "stable_charges": null, "transition_levels": [{"charges": "+2/+1", "above_valence_band_eV": null, "below_conduction_band_eV": null}, {"charges": "+1/0", "above_valence_band_eV": 2.06, "below_conduction_band_eV": 4.01}, {"charges": "0/-1", "above_valence_band_eV": 2.39, "below_conduction_band_eV": 3.67}]}, "structure": {"origin_choice": 2, "cell": {"a": 4.051, "c": 6.805}, "sites": [["Nd", "2c", 0.25, 0.25, 0.1739], ["O", "2a", 0.75, 0.25, 0], ["Cl", "2c", 0.25, 0.25, 0.6284]], "relaxed_in": "r²SCAN", "starting_structure": "a measured one from the Crystallography Open Database"}, "ground_state": {"method": "r²SCAN", "program": "our DFT code", "energy_above_hull_meV_per_atom": 0, "magnetic_order_without_4f_moments": "none"}, "notes_on_the_results": {"notes": ["VASP then ran HSE06 on five of the defect's structures and on the perfect cell, with the atoms held. Those are the states that were stable in r²SCAN or might become so, and the hybrid hasn't tested any other charge. The valence-band top is the perfect cell's highest level, moved by r²SCAN's step from its k-point to the true top, and the gap of 6.1 eV is HSE06's by our DFT code. The 4f electrons of Nd are held in the core, so any band edge, level or trapping that they would bring is left out.", "The level (+1/0) lies 2.06 eV above the valence-band top and 4.01 eV below the conduction-band bottom. (0/−1) lies 2.39 eV above the valence-band top and 3.67 eV below the conduction-band bottom.", "At a charge of −1, it has 3 Nd at 2.31 to 3.15 Å, 4 O at 2.66 to 3.25 Å and 2 Cl at 3.40 Å, where Cl had 6 Nd at 3.09 to 3.71 Å, 4 O at 3.24 Å and 4 Cl at 3.36 Å (of which 3 Nd are now 3.38 to 3.78 Å away and 2 Cl are now 3.84 Å away), and lies 0.9 Å off the site. At a charge of 0, with one unpaired electron and 86% of the atoms' spin on one O, it has 4 O at 2.54 to 3.25 Å, 3 Nd at 2.56 to 3.27 Å and 2 Cl at 3.29 Å, where Cl had 6 Nd at 3.09 to 3.71 Å, 4 O at 3.24 Å and 4 Cl at 3.36 Å (of which 3 Nd are now 3.37 to 3.69 Å away and 2 Cl are now 3.77 Å away), and lies 0.7 Å off the site. At a charge of +1, it has 4 O at 1.51 to 3.34 Å, 3 Nd at 2.38 to 2.69 Å and 2 Cl at 3.55 Å, where Cl had 6 Nd at 3.09 to 3.71 Å, 4 O at 3.24 Å and 4 Cl at 3.36 Å (of which 3 Nd are now 3.76 to 4.48 Å away and 2 Cl are now 4.47 Å away), and lies 1.6 Å off the site. At a charge of +2, with one unpaired electron and 90% of the atoms' spin on two O, it has 3 O at 1.39 to 2.76 Å, 3 Nd at 2.46 to 3.01 Å and 2 Cl at 3.40 Å, where Cl had 6 Nd at 3.09 to 3.71 Å, 4 O at 3.24 Å and 4 Cl at 3.36 Å (of which 3 Nd are now 3.84 to 4.30 Å away, 1 O is now 3.50 Å away and 2 Cl are now 4.42 Å away), and lies 1.5 Å off the site.", "At a charge of +2, HSE06 leaves a force of 2.2 eV/Å, net of any in the perfect cell, on an atom, so that state might gain up to some tenths of an eV by relaxing.", "Where this defect's charge is +3 or +2, an atom has left its site, or a carrier lies some way off, so the defect has no clear centre. The size correction's point charge is then put at whichever of several places, among the defect's parts, makes the correction largest. One point charge describes so extended a defect only roughly, so those energies and their levels are less sure.", "In the study in r²SCAN, the last hole at a charge of +2 is bound hardly more deeply, if at all, than one that traps itself in the perfect crystal, which gains 0.55 eV with its self-interaction avoided. So it may belong or pass to the host, and that charge may not be stable. HSE06 often makes so wide a gap too narrow, by a few tenths of an eV or, in the widest, by over 2 eV, so levels may lie further from one edge or both than is given, and one just inside the true gap may be missed.", "With two or more holes, this defect may have a lower structure than the search found, since the atoms around it can then bond or move in more ways than were tried. So the values that this is likeliest to change aren't given, and the others are for the structures that were found."], "on_the_method": {"known_error": "This sort of defect wasn't checked systematically, but donors' levels deeper than 0.1 eV were 0.3 eV from measured ones on average, and anion vacancies' 0.5 eV."}}, "run_times": {"this_property": ["Our DFT code, r²SCAN single point (6 atoms, 96 k-points): 6 s on 4 vCPUs (AMD EPYC).", "Our DFT code, HSE06 single point with band energies (6 atoms, 75 k-points, bands at 5 k-points): 35 s on 16 vCPUs (AMD EPYC).", "Our DFT code, r²SCAN single point with band energies (6 atoms, 245 k-points, bands at 4 k-points): 8 s on 4 vCPUs (AMD EPYC).", "Our DFT code, r²SCAN DFPT Γ-point phonons, permittivity and Born charges with their ground state (6 atoms, 96 k-points, 384-point k-mesh for the field's response in a reduced basis, 864-point k-mesh for the sum of the electric susceptibility): 1.7 min on 4 vCPUs (Intel Xeon 6975P-C).", "pydefect, finite-size charge corrections, 21 runs: 2 to 3 s each on 4 vCPUs, summing to 47 s.", "Its runs, timed or not, include those on the perfect crystal, and the semilocal search for the defect's structures."]}}